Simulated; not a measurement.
{"formula": "Zn3Ga2Cr12Se24", "space_group": "I-4m2", "property": "refractive index and optical absorption", "method": {"name": "r²SCAN by independent particles, moved to HSE06's gap, without excitons, local fields, phonons or spin–orbit coupling", "program": "dft", "known_error": "We have no test on magnets, and in our tests on 54 other crystals with direct gaps over 1.2 eV, it missed the refractive index measured below the gap by 3% on average."}, "notes": ["HSE06 can open a false gap in a magnetic chalcogenide, pnictide or intermetallic compound of V, Cr, Fe, Co or Ni that is really a metal, or make a real gap far too wide: in one of our tests three times the measured one.", "The onsets share the error of HSE06's gap. In our tests on 44 magnetic insulators of 3d metals, HSE06 missed the measured gap, mostly an edge of absorption, by 0.7 eV on average, and was usually too wide.", "The remaining notes are on the crystal's structure and ground state.", "r²SCAN can choose the wrong magnetic order, or give one to a crystal that really has none."], "caution": "Some of these results are doubtful; see the notes after them.", "structure": {"cell": {"a": 7.445, "c": 31.56}, "sites": [["Zn", "2a", 0, 0, 0], ["Zn", "4f", 0, 0.5, 0.0828], ["Ga", "4e", 0, 0, 0.331], ["Cr", "8i", 0.237, 0, 0.793], ["Cr", "8i", 0.2462, 0, 0.1266], ["Cr", "8i", 0.2497, 0, 0.4583], ["Se", "8i", 0.2311, 0, 0.5383], ["Se", "8i", 0.231, 0, 0.8724], ["Se", "8i", 0.2338, 0, 0.2053], ["Se", "8i", 0.2696, 0, 0.0452], ["Se", "8i", 0.2664, 0, 0.3771], ["Se", "8i", 0.2689, 0, 0.7117]], "relaxed_in": "r²SCAN", "starting_structure": "a calculated one from the Materials Project"}, "values": {"refractive_index_at_long_wavelengths": 3.09, "electronic_permittivity": 9.55, "refractive_index_at_589_nm": 3.68, "refractive_index_at_589_nm_by_polarisation": {"across c": 3.67, "along c": 3.7}, "birefringence_at_long_wavelengths": 0.002, "birefringence_at_589_nm": 0.033, "abbe_number": null, "onset_of_direct_absorption_at_1_per_μm_eV": 1.43, "onset_above_band_gap_eV": 0.64, "onset_of_direct_absorption_at_10_per_μm_eV": 2.01, "direct_absorption_at_589_nm_per_μm": 13, "efficiency_of_an_ideal_solar_cell_0.5_μm_thick_by_direct_absorption_percent": 16.8}, "ground_state": {"method": "r²SCAN", "program": "dft", "energy_above_hull_meV_per_atom": 1, "magnetic_order": "ferromagnetic"}, "notes_on_the_results": {"notes": ["Every transition is moved up by 0.50 eV, which makes the least direct gap 0.99 eV, as in HSE06. The band gap in HSE06 is 0.79 eV, and without phonons nothing is absorbed between the two. The calculated cell is nearly 3 copies of a smaller one, whose bands it folds together, so the least direct gap here may be an indirect gap of that smaller cell.", "The transition across r²SCAN's least direct gap, at Γ in this cell's folded zone, is weak: its Kane energy 2|p|²/m is 0.96 eV, as a mean over polarisations (0.91 across c and 1.1 along c). That is summed over the 3 transitions within about 0.03 eV of the lowest. The first transition at that point whose mean Kane energy is 1 eV or more lies 1.02 eV higher.", "Direct absorption that is under 1 per μm, but can still matter in a thick piece, begins at the least direct gap of 0.99 eV.", "The polarisations' onsets lie close together: their spread, from where one reaches 1 per μm to where all do, is 0.06 eV.", "Up to 8 eV, the mean ε₂, smoothed by 0.1 eV, has a peak of 10 at 4.7 eV.", "Light of 589 nm lies above the direct gap, so the index there is the real part of a complex one, which we haven't tested and which can change fast with the wavelength. The mean index doesn't rise from 656 nm to 486, where it is 3.64 and 3.58, so it has no Abbe number.", "Sunlight (AM1.5G) offers 55.1 mA/cm² above the band gap of 0.79 eV, of which a film 500 nm thick on a mirror, with no reflection at its front, absorbs 36.7 by direct transitions. With only the radiative loss of a perfect absorber with that gap, a film's efficiency would be 16.8%. That is as uncertain as the absorption near the edge.", "The shift exceeds the gap that it corrects, so the strength of the absorption near the edge is uncertain. Where that absorption is strong, the index is uncertain too, even at long wavelengths. In a magnet one shift for all transitions is crude, and those within an ion's own shell, which colour many such crystals, are missing.", "The remaining notes are on the crystal's structure and ground state.", "Without a U, the gap in r²SCAN of a compound with moments on an open d shell can be several times too narrow."]}, "run_times": {"this_property": ["HSE06 single point with band energies, 2 runs (41 atoms, 9 k-points, bands at 3 k-points, spin-polarised): 3.7 to 3.8 min each on 32 vCPUs (Intel Xeon).", "PBEsol+U single point, 6 runs (41 atoms, 9 k-points, spin-polarised): 30 s to 3.1 min each on 4 vCPUs, summing to 7.8 min.", "PBEsol+U search for the lowest filling of the orbitals (41 atoms, 9 k-points, spin-polarised, light settings): 4.7 min on 4 vCPUs (AMD EPYC).", "r²SCAN single point with independent-particle optics (41 atoms, 64 k-points, 550 bands, k·p interpolation between the k-points, spin-polarised): 9.3 min on 16 vCPUs (Intel Xeon).", "r²SCAN single point with independent-particle optics (41 atoms, 64 k-points, 1 k-point for the optics, 110 empty bands, spin-polarised): 9.2 min on 16 vCPUs (Intel Xeon).", "Together these used 9.8 vCPU-hours."]}}